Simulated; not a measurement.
{"formula": "SbH3SO4F6", "space_group": "P-1", "property": "effective masses", "method": {"name": "r²SCAN+rVV10 without spin–orbit coupling or phonons, as the bare bands' conductivity masses, averaged over each edge's carriers at 300 K", "program": "The DFT code and BoltzTraP2 26.3.1"}, "notes": ["A carrier's mass is the harmonic mean over directions.", "The distance to the next band is the least at one k-point, among the states within 0.1 eV of the edge.", "A density-of-states mass gives the effective density of states at 300 K, and can lie under the conductivity mass where a band isn't parabolic.", "Values are capped at 50 mₑ. A heavier mass is only rough, and the interpolation's noise can make it far too light.", "Coordinates of k are in the reciprocal axes of the conventional cell.", "The remaining notes are on the crystal's structure and ground state.", "In a crystal of molecules, the gap in r²SCAN+rVV10 was typically 35 to 45% narrower than by G₀W₀ in our tests."], "caution": "Some of these results are doubtful; see the notes after them.", "structure": {"cell": {"a": 4.958, "b": 7.676, "c": 9.418, "alpha": 87.33, "beta": 74.43, "gamma": 88.75}, "sites": [["Sb", "2i", 0.163, 0.2496, 0.3233], ["H", "2i", 0.1682, 0.0151, 0.8358], ["H", "2i", 0.1756, 0.4712, 0.8452], ["H", "2i", 0.4273, 0.7231, 0.4126], ["S", "2i", 0.4219, 0.24, 0.8187], ["O", "2i", 0.1948, 0.113, 0.8978], ["O", "2i", 0.3063, 0.8001, 0.1698], ["O", "2i", 0.3188, 0.4118, 0.8895], ["O", "2i", 0.3895, 0.2524, 0.6619], ["F", "2i", 0.0462, 0.4508, 0.2256], ["F", "2i", 0.12, 0.8776, 0.7306], ["F", "2i", 0.1106, 0.6898, 0.5012], ["F", "2i", 0.2724, 0.0518, 0.4186], ["F", "2i", 0.4249, 0.3894, 0.3762], ["F", "2i", 0.4213, 0.1966, 0.1445]], "relaxed_in": "r²SCAN+rVV10", "starting_structure": "a measured one, of the deuterated compound, from the Crystallography Open Database"}, "values": {"electron_mass_mₑ": 1.1, "electron_masses_by_direction_mₑ": {"at 8° from a": 0.97, "at 5° from b": 1.0, "at 9° from the normal to the ab plane": 1.2}, "electron_density_of_states_mass_mₑ": 1.0, "effective_density_of_conduction_states_at_300_K_per_cm3": 2.6e+19, "conduction_bottom_at": "Γ", "distance_to_the_next_conduction_band_eV": 0.53, "hole_mass_mₑ": "over 50", "hole_masses_by_direction_mₑ": {"at 30° from a": 37, "at 19° from [110]": "over 50", "at 21° from [1−1−1]": "over 50"}, "hole_density_of_states_mass_mₑ": 27, "effective_density_of_valence_states_at_300_K_per_cm3": 3.6e+21, "valence_top_at": "zone-boundary point k = (0.5, 0, 0)", "distance_to_the_next_valence_band_eV": 0.0}, "ground_state": {"method": "r²SCAN+rVV10", "program": "dft", "energy_above_hull_meV_per_atom": 0, "magnetic_order": "none"}, "notes_on_the_results": {"notes": ["Holes, whose edge lies at the zone-boundary point k = (0.5, 0, 0): 37.4 mₑ at 30° from a, 58 at 19° from [110] and 180 at 21° from [1−1−1], with a harmonic mean of 60. Their density-of-states mass, with all bands and valleys, is 27.3 mₑ. At the edge's own wavevector, the next band lies 0.05 eV lower. Among the states within 0.1 eV of the edge, that vertical distance falls to zero.", "The remaining notes are on the crystal's structure and ground state.", "Its volume ends 7% smaller than in the measured structure from which it began. The calculation leaves out thermal and zero-point expansion."], "on_the_method": {"known_error": "We have no test on crystals of molecules or on bands as narrow as its holes', whose masses depend strongly on the functional, and whose real carriers often hop as small polarons."}}, "run_times": {"this_property": ["r²SCAN+rVV10 single point with band energies, 6 runs (30 atoms, 36 k-points): from 7 s (bands at 1 k-point) to 26 s (bands at 320 k-points) on 16 vCPUs (AMD EPYC), summing to 1.8 min.", "BoltzTraP2, band interpolation and Boltzmann transport (30 atoms, 6 bands, 514 irreducible k-points): 8 s on 4 vCPUs (AMD EPYC).", "Together these used 29 vCPU-minutes."]}}